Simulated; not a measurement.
{"formula": "Sr2SnSbS5", "space_group": "Cmc2_1", "property": "Bader charges", "method": {"name": "r²SCAN+rVV10, with Bader's analysis of the density", "program": "our DFT code", "known_error": "In our tests on over 100 crystals, our DFT code's and VASP's mean charges of an element differed by 0.01 e in the median, and by about 0.3 e at most, in perchlorates, where our DFT code's match a calculation with all the electrons."}, "notes": ["Sites are numbered by element in the order of the structure's list, and are given only where an element's atoms differ by 0.05 e or more.", "A Bader charge is not an oxidation state: in a salt it's usually smaller, and in an alloy it also counts how the atoms share the space.", "Our own script averages the atoms' charges, and gives any maximum of the density on a bond between two like atoms of a non-metal or metalloid to those atoms.", "Electrons between the atoms, as in an electride, count as an atom's unless the density has a maximum there.", "The values leave out spin–orbit coupling."], "structure": {"cell": {"a": 4.349, "b": 17.538, "c": 11.864}, "sites": [["Sr", "4a", 0, 0.1127, 0], ["Sr", "4a", 0, 0.1275, 0.3783], ["Sn", "4a", 0, 0.4432, 0.2324], ["Sb", "4a", 0, 0.2199, 0.6599], ["S", "4a", 0, 0.0387, 0.6375], ["S", "4a", 0, 0.2832, 0.0212], ["S", "4a", 0, 0.3149, 0.327], ["S", "4a", 0, 0.3588, 0.6852], ["S", "4a", 0, 0.4946, 0.9155]], "relaxed_in": "r²SCAN+rVV10", "starting_structure": "a calculated one from the Alexandria database"}, "values": {"mean_charges_e": {"Sr": 1.57, "Sn": 1.31, "Sb": 1.13, "S": -1.12}, "charges_of_unlike_sites_e": {"S1": -0.98, "S2": -1.12, "S3": -1.09, "S4": -1.2, "S5": -1.2}, "mean_basin_volumes_Å3": {"Sr": 19.3, "Sn": 18.9, "Sb": 21.9, "S": 29.4}}, "ground_state": {"method": "r²SCAN+rVV10", "program": "our DFT code", "energy_above_hull_meV_per_atom": 92, "magnetic_order": "none"}, "run_times": {"this_property": ["Our DFT code, r²SCAN+rVV10 single point with Bader charges (18 atoms, 240 k-points): 36 s on 16 vCPUs (AMD EPYC)."]}}